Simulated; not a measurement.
{"formula": "BiMg2GaO6", "space_group": "R3", "property": "infrared spectrum", "method": {"name": "r²SCAN, from the harmonic vibrations at Γ and the Born charges", "program": "dft", "known_error": "In our tests of r²SCAN on 200 measured infrared and Raman lines of 41 crystals, half of the frequencies were within 1.6% and nine in ten within 7%, soft ones worst, but no intensity was compared with a measurement."}, "notes": ["By symmetry, the optical modes are 9A + 9E, seen in both Raman and infrared spectra.", "Only a few kinds of bond are examined in naming a mode's motion, so it may also stretch others.", "The lines are at their harmonic, transverse frequencies. Stability away from Γ wasn't calculated. Intensities are areas, averaged over directions and for a mole of the formula as it's written. A relative one has the largest as 100. Brackets give the direction of the field that is absorbed. Only the main shares of the kinetic energy are given.", "r²SCAN can greatly overstate the polar distortion of a salt of Pb or Bi, and the frequencies and the static permittivity may then be well off.", "The values leave out spin–orbit coupling.", "The remaining notes are on the crystal's structure and ground state.", "The gap in r²SCAN is typically 20 to 30% too narrow, by our tests."], "structure": {"cell": {"a": 5.212, "c": 13.942}, "sites": [["Bi", "3a", 0, 0, 0], ["Mg", "3a", 0, 0, 0.2085], ["Mg", "3a", 0, 0, 0.7103], ["Ga", "3a", 0, 0, 0.4981], ["O", "9b", 0.0134, 0.6989, 0.1052], ["O", "9b", 0.0416, 0.3741, 0.2682]], "relaxed_in": "r²SCAN", "starting_structure": "a calculated one from the Alexandria database"}, "values": {"infrared_active_lines": 18, "strongest_line_cm-1": 458, "its_intensity_km_per_mol": 2355, "total_intensity_km_per_mol": 6841, "highest_polar_longitudinal_frequency_cm-1": 663, "lines": [{"frequency_cm-1": 180, "symmetry": "A (∥ c)", "relative_intensity": 0, "raman_active": true, "kinetic_energy": "Ga 41%, Bi 31%, Mg 23%"}, {"frequency_cm-1": 201, "symmetry": "E (⊥ c)", "relative_intensity": 4, "raman_active": true, "kinetic_energy": "Ga 50%, Bi 34%"}, {"frequency_cm-1": 227, "symmetry": "A (∥ c)", "relative_intensity": 30, "raman_active": true, "kinetic_energy": "O 44%, Ga 33%, Mg 15%"}, {"frequency_cm-1": 272, "symmetry": "E (⊥ c)", "relative_intensity": 23, "raman_active": true, "kinetic_energy": "O 51%, Mg 25%, Ga 16%"}, {"frequency_cm-1": 292, "symmetry": "E (⊥ c)", "relative_intensity": 2, "raman_active": true, "kinetic_energy": "O 78%"}, {"frequency_cm-1": 312, "symmetry": "A (∥ c)", "relative_intensity": 29, "raman_active": true, "kinetic_energy": "Mg 56%, O 43%", "motion": "stretches Mg–O"}, {"frequency_cm-1": 316, "symmetry": "E (⊥ c)", "relative_intensity": 8, "raman_active": true, "kinetic_energy": "O 60%, Mg 35%", "motion": "stretches Mg–O"}, {"frequency_cm-1": 358, "symmetry": "E (⊥ c)", "relative_intensity": 21, "raman_active": true, "kinetic_energy": "Mg 53%, O 44%"}, {"frequency_cm-1": 366, "symmetry": "A (∥ c)", "relative_intensity": 0, "raman_active": true, "kinetic_energy": "Mg 79%", "motion": "stretches Mg–O"}, {"frequency_cm-1": 414, "symmetry": "A (∥ c)", "relative_intensity": 0, "raman_active": true, "kinetic_energy": "O 98%"}, {"frequency_cm-1": 419, "symmetry": "E (⊥ c)", "relative_intensity": 18, "raman_active": true, "kinetic_energy": "O 64%, Mg 33%", "motion": "stretches Mg–O"}, {"frequency_cm-1": 458, "symmetry": "E (⊥ c)", "relative_intensity": 100, "raman_active": true, "kinetic_energy": "O 78%, Mg 18%", "motion": "stretches Mg–O"}, {"frequency_cm-1": 458, "symmetry": "A (∥ c)", "relative_intensity": 18, "raman_active": true, "kinetic_energy": "O 88%", "motion": "stretches Mg–O"}, {"frequency_cm-1": 516, "symmetry": "E (⊥ c)", "relative_intensity": 8, "raman_active": true, "kinetic_energy": "O 96%"}, {"frequency_cm-1": 519, "symmetry": "A (∥ c)", "relative_intensity": 0, "raman_active": true, "kinetic_energy": "O 98%", "motion": "stretches Mg–O"}, {"frequency_cm-1": 542, "symmetry": "A (∥ c)", "relative_intensity": 21, "raman_active": true, "kinetic_energy": "O 98%", "motion": "stretches Ga–O"}, {"frequency_cm-1": 616, "symmetry": "E (⊥ c)", "relative_intensity": 7, "raman_active": true, "kinetic_energy": "O 97%"}, {"frequency_cm-1": 640, "symmetry": "A (∥ c)", "relative_intensity": 0, "raman_active": true, "kinetic_energy": "O 100%", "motion": "stretches Ga–O"}]}, "ground_state": {"method": "r²SCAN", "program": "dft", "energy_above_hull_meV_per_atom": 36, "magnetic_order": "none"}, "notes_on_the_results": {"notes": ["The Born charges, as means over directions and each element's atoms, are 4.52 for Bi, 2.07 for Mg, 3.71 for Ga and −2.06 for O. A line's dipole needn't follow from the mean Born charges, since their principal values run from −2.69 to −1.54 for O."]}, "run_times": {"this_property": ["r²SCAN DFPT Γ-point phonons, permittivity and Born charges with their ground state (10 atoms, 5×5×5 k-mesh, further k-points of its own for the field's response): 28 s on 16 vCPUs (AMD EPYC)."]}}